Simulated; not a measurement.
{"material": "amorphous SiO₂/largely crystalline HfO₂ with an oxide layer of Rb, at 10.9×10¹⁴ cations/cm²", "family": "thinner and thicker dipole layers between amorphous silica and largely crystalline hafnia", "design": {"dopant": "Rb", "codopant": null, "share": 50, "cations": 12}, "added_cations_1e14_per_cm2": {"Rb": 10.88}, "method": "Learned potentials made this structure. NEP89 quenched the two films, and PET-MAD relaxed them, and then, with every mass set to 25 u, melted the middle of the stack at 5000 K, held it at 3200 K for 4.5 ps, cooled it to 1400 K in 9 ps and then to 100 K, and relaxed it. r²SCAN at 500 eV (PAW, Γ point, dipole correction) then relaxed it for up to 12 steps, towards 0.12 eV/Å. Atoms tagged 0 stayed where the potentials put them, and those tagged 2 moved as one body. The undoped stacks' and crystalline oxides' values were calculated beforehand in the DFT code, with the same PAW files. A threshold shift is the vacuum step of a blank, which is the same stack with a layer of HfO₂, less this stack's. The blank's layer has as many cations as this one. What HSE06 adds to the blank is taken from a blank with eight. No cell was tested for whether bonds still join the silica to the hafnia.", "check_against_measurements": "At this dose the method failed its check. With La, Al and Y, mean shifts from the blank were 0.37 V off, where predicting no shift gives 0.29, though the three came out in the measured order. From the stack with no layer, which wasn't the check's zero, they were 0.20 V off. The measured values were interpolated or scaled from other doses, and the other elements and quantities are unchecked at this one. No measured shift was compared for Rb.", "limits": "There is no silicon channel, gate metal or fixed charge, and the layer was put at the interface by hand. The potentials have no explicit long-range electrostatics. PET-MAD's energies favour large dipoles more than r²SCAN's do, so it probably exaggerates differences between layers. The slab's free faces can set its gap. The melt's height is fixed by an assumed volume for each oxide, which the added thickness mostly repeats.", "note": "This is one small glass. Its step scatters from glass to glass by 0.6 to 1.2 V, depending on the layer, so only the mean of many is a prediction. A state's shares are as the DFT code divides it among the atoms, and another division would give other shares.", "zero_of_the_shifts": "The blank only adds HfO₂ to HfO₂, which should shift nothing, yet its vacuum step lies 0.41 ± 0.05 V from that of the stack with no layer, for an unknown cause. So the zero of these shifts is unsure by about that much, and those from the blank were mostly more negative than the measured ones.", "threshold_shift_of_all_cells_V": {"mean": -2.973, "standard_error": 0.124, "cells": 98, "mean_from_the_stack_with_no_layer": -2.576}, "left_out_of_the_mean_because": "the gap was under 0.2 eV", "r2SCAN": {"vacuum_step_hafnia_less_silica_eV": 0.616, "slab_gap_eV": 0.026, "highest_filled_state_shares": {"Si": 0.0, "O": 0.95, "Hf": 0.04, "Rb": 0.01}, "lowest_empty_state_shares": {"Si": 0.0, "O": 0.95, "Hf": 0.03, "Rb": 0.02}, "threshold_shift_V": -2.609, "largest_force_left_eV_per_angstrom": 0.066, "dopants": {"Rb": {"effective_coordination_number": 4.43, "oxygen_bond_angstrom": 2.814, "share_of_its_oxygens_on_Si": 0.56, "share_of_its_oxygens_on_Hf": 0.44}}, "Si_O_Si_bridges": 45, "oxygens_on_one_Si": 5, "O_O_bonds": 0}, "structure_from_the_learned_potentials": {"cell_angstrom": [10.5, 10.5, 31.0], "elements": "Si Si Si O O Si O Si O O O O O Si O Si O Si O O O Si O O Si O O O O O Si Si Si O Si Si O Si O O O O Si O Si O O O O O Si Si O O O Si Si O O O Si O O Si O O O O O O O O O O Hf O Hf Hf Hf O O Hf O O O O O O Hf Hf O Hf Hf O O Hf Hf O O Hf Hf Hf O O O Hf O Hf O Hf Hf O O O O O Hf O O Hf O O O O O O O O O O Hf O O O O O Hf O O Hf O O O Hf Rb O O Rb O Rb Rb Rb Rb Rb Rb O Rb Rb O Rb Rb O", "tags": "011111111000010101011101111100100011001111100111110000000001000010010111211122221121122112212122121221212111221211121122111121211211222121222221111111111111111111", "positions_angstrom": [[6.223, 4.49, 6.578], [5.839, 4.491, 9.545], [8.084, 2.733, 10.753], [2.337, 2.74, 10.63], [4.436, 0.74, 14.883], [1.645, 6.686, 12.063], [1.258, 4.694, 9.309], [3.743, 7.162, 14.477], [3.616, 8.794, 14.63], [4.187, 0.811, 5.927], [7.568, 8.087, 6.029], [6.368, 3.982, 8.105], [7.666, 4.291, 5.83], [6.247, 7.917, 12.907], [9.73, 7.758, 7.51], [2.867, 1.292, 11.205], [4.166, 2.169, 8.121], [4.979, 9.71, 14.863], [9.373, 4.705, 7.764], [8.359, 2.756, 12.307], [3.166, 1.514, 12.743], [3.332, 1.888, 14.377], [4.89, 8.663, 6.382], [1.856, 1.746, 14.99], [9.098, 7.533, 11.547], [6.509, 5.9, 9.86], [10.48, 6.62, 12.209], [6.754, 9.286, 10.499], [3.679, 10.112, 8.22], [10.27, 10.38, 7.237], [7.323, 10.383, 9.451], [9.988, 9.17, 8.251], [6.169, 7.696, 6.838], [6.127, 0.39, 8.402], [6.653, 7.566, 10.085], [2.583, 4.312, 10.218], [9.416, 6.224, 5.48], [9.2, 7.764, 5.975], [9.414, 3.405, 9.979], [2.282, 5.275, 11.514], [5.31, 6.926, 13.866], [2.429, 6.831, 13.481], [1.088, 9.172, 10.534], [8.571, 9.499, 8.928], [10.389, 3.931, 8.776], [5.707, 7.437, 11.466], [7.934, 1.191, 10.194], [6.583, 3.408, 10.517], [2.002, 7.949, 11.096], [10.09, 8.956, 11.263], [9.216, 4.729, 6.134], [3.746, 9.859, 6.6], [6.428, 7.874, 8.461], [5.076, 3.48, 5.972], [2.205, 9.547, 6.06], [0.645, 10.102, 5.904], [0.906, 2.618, 6.235], [0.977, 9.071, 8.871], [0.717, 1.18, 5.432], [4.165, 4.512, 9.781], [3.995, 2.358, 6.501], [5.842, 6.102, 6.539], [2.51, 2.918, 6.109], [4.596, 0.791, 8.883], [4.257, 0.907, 10.448], [0.59, 2.769, 7.855], [10.373, 3.712, 5.558], [1.725, 0.13, 10.952], [10.183, 8.895, 5.209], [5.904, 9.413, 13.475], [4.008, 3.294, 14.668], [7.951, 7.778, 12.887], [9.785, 4.671, 23.969], [6.085, 3.548, 19.984], [8.025, 4.76, 20.091], [9.787, 8.787, 19.982], [1.036, 0.536, 24.262], [6.285, 8.445, 25.359], [2.781, 3.198, 25.361], [6.285, 9.918, 23.97], [4.535, 0.788, 22.216], [9.774, 2.212, 21.64], [6.284, 1.946, 23.776], [1.121, 4.498, 18.237], [4.53, 6.018, 22.173], [4.533, 1.901, 25.734], [1.035, 1.906, 25.734], [2.921, 8.82, 20.132], [6.299, 2.208, 21.625], [9.785, 3.2, 25.361], [2.786, 9.921, 23.975], [9.767, 7.423, 21.582], [6.282, 3.197, 25.361], [9.791, 6.08, 20.078], [1.035, 7.154, 25.735], [9.788, 8.449, 25.363], [4.551, 9.983, 20.693], [2.785, 1.949, 23.776], [4.547, 3.302, 22.053], [4.534, 0.534, 24.261], [4.532, 5.783, 24.254], [8.093, 10.09, 20.215], [6.288, 7.195, 23.772], [2.922, 0.811, 20.181], [8.031, 1.902, 25.732], [1.047, 10.022, 20.191], [1.027, 8.533, 21.75], [2.767, 2.169, 21.663], [8.036, 7.152, 25.728], [1.034, 5.788, 24.258], [6.321, 7.418, 21.598], [1.031, 4.348, 25.788], [6.173, 0.808, 20.187], [9.764, 3.552, 20.067], [2.87, 6.081, 20.088], [4.533, 4.343, 25.782], [1.043, 4.692, 20.174], [2.934, 3.543, 20.088], [9.791, 1.951, 23.777], [2.786, 8.447, 25.361], [9.848, 0.85, 20.176], [6.145, 6.087, 20.057], [7.996, 6.045, 22.065], [8.03, 0.814, 22.099], [8.033, 4.344, 25.783], [8.094, 10.292, 18.296], [9.787, 9.921, 23.974], [4.56, 8.52, 22.062], [1.085, 0.785, 22.121], [6.284, 4.668, 23.969], [2.738, 7.405, 21.638], [1.242, 10.031, 18.236], [4.536, 7.15, 25.728], [2.784, 7.198, 23.774], [9.795, 7.2, 23.775], [1.057, 3.288, 21.768], [8.034, 5.783, 24.257], [6.13, 8.808, 20.006], [2.782, 4.671, 23.972], [8.034, 0.533, 24.261], [4.537, 9.591, 25.786], [8.033, 9.593, 25.787], [1.037, 9.597, 25.791], [4.522, 4.734, 20.625], [9.598, 2.284, 17.805], [3.586, 6.376, 15.818], [1.062, 6.028, 22.091], [2.583, 2.021, 17.86], [5.776, 9.34, 16.158], [7.567, 7.737, 17.738], [1.644, 4.588, 15.687], [5.952, 4.237, 13.11], [4.085, 7.918, 17.968], [8.311, 0.173, 12.984], [0.415, 3.283, 12.763], [7.981, 3.316, 21.722], [5.512, 4.692, 17.077], [1.094, 9.781, 15.631], [7.942, 4.72, 18.155], [6.171, 1.229, 17.53], [0.556, 7.261, 18.019], [8.015, 8.55, 21.736]]}, "structure_after_r2SCAN": {"cell_angstrom": [10.5, 10.5, 31.0], "elements": "Si Si Si O O Si O Si O O O O O Si O Si O Si O O O Si O O Si O O O O O Si Si Si O Si Si O Si O O O O Si O Si O O O O O Si Si O O O Si Si O O O Si O O Si O O O O O O O O O O Hf O Hf Hf Hf O O Hf O O O O O O Hf Hf O Hf Hf O O Hf Hf O O Hf Hf Hf O O O Hf O Hf O Hf Hf O O O O O Hf O O Hf O O O O O O O O O O Hf O O O O O Hf O O Hf O O O Hf Rb O O Rb O Rb Rb Rb Rb Rb Rb O Rb Rb O Rb Rb O", "tags": "011111111000010101011101111100100011001111100111110000000001000010010111211122221121122112212122121221212111221211121122111121211211222121222221111111111111111111", "positions_angstrom": [[6.223, 4.49, 6.578], [5.854, 4.495, 9.55], [8.092, 2.73, 10.754], [2.353, 2.72, 10.637], [4.416, 0.642, 14.912], [1.649, 6.658, 12.054], [1.269, 4.679, 9.299], [3.771, 7.078, 14.462], [3.646, 8.704, 14.619], [4.187, 0.811, 5.927], [7.568, 8.087, 6.029], [6.368, 3.982, 8.105], [7.666, 4.291, 5.83], [6.268, 7.866, 12.906], [9.73, 7.758, 7.51], [2.895, 1.278, 11.224], [4.166, 2.169, 8.121], [4.994, 9.625, 14.893], [9.373, 4.705, 7.764], [8.362, 2.747, 12.308], [3.231, 1.516, 12.752], [3.357, 1.829, 14.404], [4.89, 8.663, 6.382], [1.858, 1.709, 14.963], [9.113, 7.523, 11.544], [6.538, 5.893, 9.861], [10.479, 6.597, 12.18], [6.767, 9.291, 10.499], [3.679, 10.112, 8.22], [10.27, 10.38, 7.237], [7.324, 10.385, 9.452], [9.988, 9.17, 8.251], [6.169, 7.696, 6.838], [6.127, 0.39, 8.402], [6.697, 7.564, 10.086], [2.592, 4.288, 10.213], [9.416, 6.224, 5.48], [9.2, 7.764, 5.975], [9.421, 3.4, 9.978], [2.277, 5.245, 11.506], [5.333, 6.852, 13.842], [2.436, 6.78, 13.474], [1.101, 9.161, 10.538], [8.571, 9.499, 8.928], [10.389, 3.931, 8.776], [5.724, 7.442, 11.454], [7.947, 1.192, 10.185], [6.594, 3.398, 10.507], [2.004, 7.919, 11.083], [10.101, 8.944, 11.261], [9.216, 4.729, 6.134], [3.746, 9.859, 6.6], [6.428, 7.874, 8.461], [5.076, 3.48, 5.972], [2.205, 9.547, 6.06], [0.645, 10.102, 5.904], [0.906, 2.618, 6.235], [0.977, 9.071, 8.871], [0.717, 1.18, 5.432], [4.175, 4.505, 9.78], [3.995, 2.358, 6.501], [5.842, 6.102, 6.539], [2.51, 2.918, 6.109], [4.596, 0.791, 8.883], [4.276, 0.9, 10.449], [0.59, 2.769, 7.855], [10.373, 3.712, 5.558], [1.752, 0.108, 10.98], [10.183, 8.895, 5.209], [5.944, 9.348, 13.522], [4.069, 3.204, 14.754], [7.973, 7.731, 12.868], [9.893, 4.642, 23.963], [6.214, 3.527, 19.971], [8.132, 4.737, 20.189], [9.894, 8.764, 20.01], [1.144, 0.507, 24.256], [6.393, 8.416, 25.353], [2.889, 3.169, 25.355], [6.393, 9.89, 23.964], [4.643, 0.776, 22.176], [9.877, 2.188, 21.659], [6.393, 1.917, 23.77], [1.206, 4.534, 18.264], [4.646, 6.012, 22.141], [4.641, 1.872, 25.728], [1.143, 1.878, 25.728], [2.996, 8.801, 20.117], [6.401, 2.177, 21.636], [9.893, 3.171, 25.356], [2.894, 9.892, 23.97], [9.87, 7.394, 21.602], [6.39, 3.168, 25.355], [9.894, 6.056, 20.081], [1.143, 7.126, 25.729], [9.896, 8.42, 25.357], [4.652, 9.961, 20.67], [2.893, 1.92, 23.77], [4.652, 3.29, 22.023], [4.643, 0.506, 24.255], [4.641, 5.754, 24.249], [8.185, 10.057, 20.31], [6.396, 7.166, 23.766], [3.037, 0.793, 20.137], [8.139, 1.873, 25.726], [1.153, 10.008, 20.29], [1.128, 8.513, 21.78], [2.888, 2.139, 21.663], [8.144, 7.123, 25.722], [1.142, 5.759, 24.252], [6.406, 7.388, 21.605], [1.139, 4.32, 25.782], [6.304, 0.776, 20.174], [9.881, 3.535, 20.09], [2.973, 6.056, 20.092], [4.642, 4.314, 25.776], [1.148, 4.684, 20.284], [3.019, 3.526, 20.064], [9.899, 1.922, 23.772], [2.894, 8.418, 25.355], [9.934, 0.82, 20.198], [6.241, 6.064, 20.028], [8.09, 6.018, 22.005], [8.13, 0.794, 22.075], [8.141, 4.315, 25.778], [8.222, 10.262, 18.313], [9.895, 9.892, 23.968], [4.659, 8.513, 22.031], [1.215, 0.757, 22.07], [6.392, 4.639, 23.963], [2.855, 7.388, 21.646], [1.261, 10.084, 18.26], [4.644, 7.121, 25.722], [2.892, 7.169, 23.768], [9.904, 7.172, 23.769], [1.173, 3.269, 21.804], [8.142, 5.754, 24.251], [6.244, 8.782, 19.99], [2.89, 4.642, 23.967], [8.143, 0.504, 24.255], [4.645, 9.562, 25.78], [8.142, 9.564, 25.781], [1.145, 9.568, 25.785], [4.628, 4.712, 20.612], [9.698, 2.189, 17.843], [3.628, 6.279, 15.797], [1.161, 6.005, 22.048], [2.643, 2.015, 17.834], [5.767, 9.248, 16.203], [7.576, 7.684, 17.78], [1.691, 4.531, 15.658], [5.889, 4.162, 13.078], [4.164, 7.718, 18.026], [8.29, 0.157, 12.961], [0.424, 3.229, 12.768], [8.084, 3.298, 21.739], [5.586, 4.598, 17.026], [1.196, 9.749, 15.611], [8.062, 4.715, 18.177], [6.192, 1.127, 17.527], [0.577, 7.256, 18.021], [8.11, 8.535, 21.755]]}, "run_times": ["melt and quench of 2 cells with the learned potential PET-MAD, 64 runs (162 atoms): 3,650 to 7,437 s each on 4 vCPUs (AMD EPYC).", "r²SCAN relaxation, 106 runs (162 atoms): 187 to 972 s each on 16 vCPUs (AMD EPYC, Intel Xeon).", "HSE06 single point, 4 runs (162 atoms): 448 to 1,031 s each on 16 vCPUs (AMD EPYC, Intel Xeon).", "r²SCAN relaxation (162 atoms): 435 s on 16 vCPUs (AMD EPYC)."]}